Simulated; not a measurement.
{"formula": "Bi4MnSe7", "space_group": "C2/m", "property": "magnetic ordering temperature, exchange couplings and magnons", "method": {"name": "r²SCAN+rVV10 fit to collinear orders' energies, with a classical Monte Carlo", "program": "The DFT code and UppASD 6.0.2", "known_error": "On insulators in our tests, it came within a quarter of the measured ordering temperature for 8 of 17, and was mostly too high."}, "notes": ["These values belong to the calculated collinear order, which may well not be the real one, and another order would have others.", "The couplings are from the energies of collinear orders, with the relaxed crystal held. 10 runs were made, in cells of up to 24 atoms. The k-meshes have 32 to 40 points.", "The model leaves out anisotropy, which can hold a collinear order against a small gain.", "The Curie–Weiss temperature is much rougher than an ordering temperature, and can have the wrong sign where couplings compete.", "A coupling's neighbours are the number of such pairs that an atom of its first site has, on average.", "With the same couplings, quantum spins S would have mean-field and Curie–Weiss temperatures (S + 1)/S times as large as these classical ones.", "For Cr, Mn, Fe and Ni, r²SCAN's couplings are about 1.2 to 2.2 times too strong (judging by Alaei et al., arXiv:2504.15764). Classical spins order too low, which partly hides that in the temperature.", "The values leave out spin–orbit coupling.", "The remaining notes are on the crystal's structure and ground state.", "A non-collinear magnetic order, of which none was calculated, may be lower.", "The ground state's band edges weren't searched for again with spin–orbit coupling, so its gap with that may be too wide. The ground state's two gaps alone don't show whether spin–orbit coupling has inverted the bands.", "Without spin–orbit coupling, the gap in r²SCAN+rVV10 of a compound of Pb, Bi or Po can be far wider than the real one, as it is in PbTe and Bi₂Te₃.", "With spin–orbit coupling a gap in r²SCAN+rVV10 is usually too narrow, unless the bands are inverted, so it needn't be nearer the real one than the gap without.", "r²SCAN+rVV10 can choose the wrong magnetic order, or give one to a crystal that really has none."], "caution": "Some of these results are doubtful; see the notes after them.", "values": {"neel_temperature_K": null, "mean_field_temperature_K": null, "curie_weiss_temperature_K": -80, "model_keeps_the_order": false, "magnon_bandwidth_meV": null, "mean_spins_with_what_they_induce_μB": {"Mn": 5.0}, "chief_couplings": [{"pair": "Mn–Mn", "distance_Å": 4.11, "neighbours": 2, "spins": "parallel", "J_meV": -2.95}, {"pair": "Mn–Mn", "distance_Å": 7.0, "neighbours": 4, "spins": "opposed", "J_meV": -3.68}]}, "structure": {"cell": {"a": 13.381, "b": 4.106, "c": 12.397, "beta": 104.91}, "sites": [["Bi", "4i", 0.1221, 0, 0.4275], ["Bi", "4i", 0.3204, 0, 0.1604], ["Mn", "2a", 0, 0, 0], ["Se", "2d", 0, 0.5, 0.5], ["Se", "4i", 0.028, 0, 0.8014], ["Se", "4i", 0.258, 0, 0.6464], ["Se", "4i", 0.3519, 0, 0.9497]], "relaxed_in": "r²SCAN+rVV10", "starting_structure": "a calculated one, made by putting other elements into a structure from the Materials Project or the Crystallography Open Database and relaxing it with the learned potential PET-OMat"}, "ground_state": {"method": "r²SCAN+rVV10", "program": "dft", "energy_above_hull_meV_per_atom": 11, "magnetic_order": "antiferromagnetic"}, "notes_on_the_results": {"notes": ["They are fitted to E = −Σ J e·e over pairs of unit vectors, so a positive J favours parallel spins. There are 3 couplings, out to 12.4 Å, which take in those of longer bonds. Of the couplings, 1 is too small to tell from none, and taken as none. The fit has no separate term for one bond within that reach. The fit misses the energies by 0.28 meV per spin, where those energies span 15 meV per spin. So large a misfit could hide weak couplings that matter, so the results are rough.", "All of one atom's couplings add up to: Mn +8.82 meV. In such a sum each counts as positive where it favours this order. In the model, parallel spins lie 15 meV per spin above this order, with the structure held.", "Cooled in UppASD, the model ends in a spiral or canted state, 0.83 meV per spin below this order. That gain is 15.9% of the cooled state's energy. In that state the Mn–Mn pairs at 4.11 Å that are parallel in this order have a mean cosine of −0.22, and the Mn–Mn pairs at 7.00 Å that are opposed in this order have a mean cosine of −0.62.", "In a classical Monte Carlo (UppASD) the cooled state orders at 12 K, against 41 K in mean field. Since that state isn't the collinear order that was calculated, neither of its temperatures is given as a value. In one direction its order has next to no stiffness, since its layers or chains are hardly coupled or since couplings cancel, and a lone layer or chain of such spins never quite orders. So the Monte Carlo's figure is only an estimate: the temperature at which the order spreads across the finite sample that was simulated, or across one of its layers. Whether and where the real crystal orders would depend on its anisotropy and on quantum fluctuations, which are left out."]}, "run_times": {"this_property": ["r²SCAN+rVV10 single point, 10 runs (24 atoms, spin-polarised): from 18 s (36 k-points) to 33 s (40 k-points) on 16 vCPUs (AMD EPYC), summing to 3.6 min.", "UppASD, classical Heisenberg Monte Carlo temperature scan with the model's ground state (2 spins and 6 couplings per cell, supercells of some thousands of spins): 89 s on 16 vCPUs (AMD EPYC).", "Together these used 82 vCPU-minutes."]}}